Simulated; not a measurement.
{"property": "formation energy and charge levels of a defect in a 2D semiconductor or insulator", "host": "monolayer WSe₂ (2H) under 4% biaxial tension", "formula": "WSe2", "defect": "the atoms of NH on a site of Se", "symbol": "NH_Se", "series": ["Groups on a site of Se, in monolayer WSe₂ under 4% biaxial tension, with what is put in changing", "NH_Se in monolayer WSe₂, with the biaxial strain changing"], "method": "Plane-wave PAW DFT in our DFT code, on a free-standing monolayer that repeats only in its plane, with no symmetry and no vibrations. r²SCAN+rVV10 made 74 rough relaxations in a cell of 48 sites at one k-point, from different sites, remade bonds, random moves and net spins, and from the lowest neutral shapes among 120 relaxations in a learned potential. The search had no starts from the learned potential PET-MAD. In 3,051 other cases its starts gave a neutral form over 0.1 eV (4% of a typical gap) below the other first starts' in 1.0%, and such a form of another defect in 2.4%. That test covered only neutral states. r²SCAN+rVV10 relaxed the lowest few at each charge in the main cell of 108 sites at Γ, and HSE06, which has no dispersion here, relaxed the lowest few of those, and each charge's shape at the next. r²SCAN+rVV10 also tried HSE06's lowest. rev-vdW-DF2 relaxed only r²SCAN+rVV10's lowest, or failing that HSE06's. Each of these three functionals has its own lattice, which is strained and held. Forces were brought under 0.025 eV/Å. The charges from −2 to +2 were tried. The screened hybrid is a single point on HSE06's structure. It is r²SCAN with a share of exact exchange that follows the sheet's calculated screening, from 6% at short range to 100% at long range. Spin–orbit coupling is only in the values that name it, which are single points with any moment along the normal. Each listed charge's lowest state in the main cell was tested by our DFT code's search for lower electronic states. A charged cell is corrected to a lone defect by our own form of the dielectric-slab correction (after Komsa and others, Phys. Rev. X 4, 031044), with r²SCAN+rVV10's static polarisabilities and the far atoms' potentials.", "lab_check_and_known_error": "This kind missed its lab check for levels, sites and ionisation energies, and passed it for the type of doping. The levels were measured by tunnelling in Mo and W dichalcogenides on substrates, while these sheets are free, and are themselves uncertain by 0.1 to 0.35 eV. With spin–orbit shifts added, HSE06's one-electron levels missed 21 measured depths by 0.30 eV on average (14% of the gap, against a mark of 10%), mostly by being shallower, and ordered 87% of clearly different pairs rightly. Its charge transition levels missed 12 by 0.29 eV (15%), the screened hybrid's by 0.27 (14%), and both ordered only 55% rightly. HSE06 had the measured type of doping in 24 of 26 cases, and the site, shape or spin in 10 of 14, some of them measured on thicker crystals, and two hosts' ionisation energies missed by 3% on average. Before doubtful measurements were set aside those were 25 of 29, 10 of 15 and, for three hosts, 6%. No formation energy was checked against a measurement. In r²SCAN+rVV10, and mostly in Mo and W dichalcogenides, a cell about twice as large moved formation energies and levels by 0.02 eV on average (under 1% of the mean energy or gap), though a shallow carrier's can move by 0.2. In that functional VASP repeated 49 formation energies to 0.02 eV on average (0.7% of their mean size), and 99 levels to under 0.01 eV (0.3% of the gap). In 59 cases from across this kind, a search with three times the starts found an HSE06 state that was over 0.1 eV lower (4% of a typical gap) at 10 of 195 charges, by up to 0.85 eV, though at none in a Mo or W dichalcogenide.", "definitions": "A defect counts as named while its guests stay near their sites and no other atom leaves its own by most of a bond. Other defects of the same atoms, such as swaps, weren't searched in full. Charge transition levels are thermodynamic, between the lowest shapes and spins found at each charge, and include the weakly screened energy of charging a sheet in vacuum. Of the band gaps, only the screened hybrid's and G₀W₀'s have that energy too, so a level just beyond another method's edge (a negative depth) can be inside a free sheet's gap. The screened hybrid's depths can be a few tenths of an eV too large, as its gap is mostly wider than G₀W₀'s and lacks spin–orbit coupling. A substrate or a dielectric would narrow the gap, and make donors and acceptors shallower. A carrier spreads over the cell if its mean weight on the outer half of the atoms is over 60% of that on all. A charge that is only such a carrier isn't counted, and a method that doesn't hold a charge has no value for its levels. A defect that is positive at mid-gap acts as a donor, and one that is negative as an acceptor, while a neutral one may still be a deep trap. There two charges are given where a level lies within 0.1 eV, and a neutral defect's spread carrier counts as given up. The screening length is 2π times the in-plane polarisability. One-electron levels are Kohn–Sham eigenvalues above that method's valence band, aligned by the far atoms with no charge correction. They're among the ten bands on either side of the last filled one, less those that spread over the cell. Without spin or spin–orbit coupling each holds two electrons. HSE06's solid reservoirs have r²SCAN+rVV10's cells, which are scaled to its own minimum unless they hold layers, chains or molecules. In a limit that is rich in one of the host's elements, the monolayer sets the other's, and no further compound is considered. A method in which the monolayer is unstable against its elements has no such limits. Heights count from the bent sheet, and nearest atoms are in Å from the defect's middle, with z along the normal. Moments are Hirshfeld's. A small v is a vacancy.", "notes": ["In r²SCAN+rVV10 the level to the charge +2 lies well inside the valence band, and isn't listed.", "In r²SCAN+rVV10 the level to the charge +1 lies well inside the valence band, and isn't listed.", "At the charge -1, r²SCAN+rVV10 didn't hold a further electron at the defect.", "At the charge -2, r²SCAN+rVV10 didn't hold a further electron at the defect."], "host_values": {"lattice_constants_Å": {"HSE06": [3.419], "r²SCAN+rVV10": [3.431], "rev-vdW-DF2": [3.437]}, "bonds_in_HSE06_Å": {"W–Se": [2.55]}, "band_gap_eV": {"HSE06": 1.49, "screened hybrid": 1.95, "r²SCAN+rVV10": 1.12, "rev-vdW-DF2": 1.09, "r²SCAN+rVV10 with spin–orbit coupling": 0.96}, "valence_band_from_the_vacuum_eV": {"HSE06": -5.59, "screened hybrid": -5.85, "r²SCAN+rVV10": -5.4, "rev-vdW-DF2": -5.42, "r²SCAN+rVV10 with spin–orbit coupling": -5.26}, "static_screening_length_in_r²SCAN+rVV10_Å": 47.7, "formation_energy_eV_per_formula_unit": {"HSE06": -1.8, "r²SCAN+rVV10": -1.48, "rev-vdW-DF2": -1.35}}, "formation_energy_when_neutral_eV": {"from N₂ gas, H₂ gas and solid Se (P3_121)": {"HSE06": 0.45, "r²SCAN+rVV10": 0.18, "rev-vdW-DF2": 0.14}, "on the two limits": "They are lower bounds, since a guest's own compounds with the host's elements may form first, which can raise them by several eV.", "W-rich, with N from N₂ gas and H from H₂ gas": {"HSE06": -0.45, "r²SCAN+rVV10": -0.56, "rev-vdW-DF2": -0.54}, "Se-rich, with N from N₂ gas and H from H₂ gas": {"HSE06": 0.45, "r²SCAN+rVV10": 0.18, "rev-vdW-DF2": 0.14}}, "charge_with_the_Fermi_level_at_mid_gap": {"HSE06": "0", "screened hybrid": "0", "r²SCAN+rVV10": "0", "rev-vdW-DF2": "0"}, "charges_stable_within_the_gap": {"HSE06": [0], "screened hybrid": [0]}, "charge_transition_levels": [], "agreement_of_the_methods": "HSE06, r²SCAN+rVV10 and rev-vdW-DF2 agree on the sign of the formation energy from the elements, and span 0.31 eV, or 69% of the largest. HSE06, screened hybrid, r²SCAN+rVV10 and rev-vdW-DF2 agree on its charge at mid-gap.", "states": [{"charge": 0, "method": "HSE06", "net_spin_μB": 0, "structure": "One N lies 0.63 Å inwards from a site of Se, with 1 H at 1.01 Å and 3 W at 2.12 Å. One H lies 0.38 Å outwards from a site of Se, with 1 N at 1.01 Å.", "Bader_charges_e": ["N -1.38", "H +0.40"], "one_electron_levels_in_the_gap_eV": {"HSE06": [], "r²SCAN+rVV10 with spin–orbit coupling": []}, "nearest_atoms": ["N 0.00 0.00 0.93", "H 0.00 0.00 1.94", "W 0.00 -1.86 -0.09", "W -1.61 0.93 -0.09", "W 1.61 0.93 -0.09", "Se 0.00 0.00 -1.83", "Se -1.67 2.88 1.57", "Se 1.66 -2.89 1.57", "Se 3.33 0.00 1.57", "Se -3.33 0.00 1.57", "Se -1.66 -2.89 1.57", "Se 1.67 2.88 1.57"]}], "lowest_neutral_shapes_of_the_search": [{"method": "r²SCAN+rVV10, roughly, in the small cell", "above_the_lowest_eV": 0.0, "net_spin_μB": 0, "structure": "One N lies 0.62 Å inwards from a site of Se, with 1 H at 1.02 Å and 3 W at 2.13 Å. One H lies 0.40 Å outwards from a site of Se, with 1 N at 1.02 Å."}, {"method": "r²SCAN+rVV10, roughly, in the small cell", "above_the_lowest_eV": 1.71, "net_spin_μB": 0, "structure": "One N lies 0.68 Å inwards from a site of Se, with 3 W at 2.03 Å. One H lies 0.13 Å from the sheet's middle plane, in a hollow, with 3 W at 1.92 (×2) and 1.96 Å."}, {"method": "r²SCAN+rVV10, roughly, in the small cell", "above_the_lowest_eV": 2.36, "net_spin_μB": 0, "structure": "One N lies 0.68 Å inwards from a site of Se, with 3 W at 1.98 and 2.04 (×2) Å. One H lies 1.33 Å beyond the sheet's outer plane of atoms, in line with a site of Se along the normal, with 1 Se at 1.49 Å. Of the host's atoms, these have drawn together: W–W from 3.43 to 3.05 Å and W–W from 3.43 to 3.08 Å."}], "run_times": ["r²SCAN+rVV10 single point in our DFT code (48 atoms): 34 s on 4 vCPUs (Intel Xeon).", "r²SCAN+rVV10 rough relaxations of the search, up to eight in turn, in our DFT code, 17 runs (49 atoms): 79 to 1,700 s each on 4 vCPUs (AMD EPYC 9755).", "relaxations with a learned potential, and not DFT (49 atoms): 7 s on one shared H100.", "r²SCAN+rVV10 single point in our DFT code, 3 runs (108 to 109 atoms): 101 to 159 s each on 16 vCPUs (AMD EPYC 9755, Intel Xeon).", "r²SCAN+rVV10 relaxation in our DFT code, 10 runs (109 atoms): 132 to 632 s each on 16 vCPUs (AMD EPYC 9755).", "HSE06 single point in our DFT code (108 atoms): 774 s on 16 vCPUs (Intel Xeon).", "HSE06 relaxation in our DFT code (109 atoms): 15 s on one H100.", "HSE06 search for a lower electronic state in our DFT code (109 atoms): 73 s on one H100.", "r²SCAN+rVV10 search for a lower electronic state in our DFT code (109 atoms): 1,411 s on 16 vCPUs (AMD EPYC 9755).", "screened hybrid single point in our DFT code (108 atoms): 39 s on one H100.", "screened hybrid single point with a search for a lower electronic state in our DFT code (109 atoms): 60 s on one H100.", "rev-vdW-DF2 single point in our DFT code (108 atoms): 129 s on 16 vCPUs (Intel Xeon).", "rev-vdW-DF2 relaxation with a search for a lower electronic state in our DFT code (109 atoms): 192 s on 16 vCPUs (AMD EPYC 9755).", "r²SCAN+rVV10 spin–orbit single point in our DFT code (108 atoms): 14 s on one H100.", "r²SCAN+rVV10 spin–orbit single point with a search for a lower electronic state in our DFT code (109 atoms): 24 s on one H100."]}